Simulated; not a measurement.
{"formula": "SrAuAs", "space_group": "P6_3/mmc", "property": "relaxed structure and formation energy", "method": {"name": "r²SCAN", "program": "dft", "known_error": "On compounds other than oxides and halides in our tests, it missed measured formation enthalpies by 0.06 eV per atom and volumes by 1.6% on average. Its competing phases and elements may have used one too. Put on one zero, their energies agreed within 0.13 meV per atom in nine of ten, but about one magnetic run in fifty ended in another state."}, "notes": ["A learned potential took the relaxation's first steps, and DFT finished it. No distortion of lower symmetry was looked for, except any that an order of spins or orbitals brings, so the crystal may be unstable against one.", "The values with spin–orbit coupling rest on a further run, with no atom moved. All the others leave it out.", "The hull is built from a list of measured and predicted phases of these elements, in the same method. Most of those were relaxed by a learned potential and then loosely by DFT, which in a few left the potential's cell as it was.", "In our tests the cohesive energies of 22 transition metals missed by 0.4 eV per atom on average, and a compound carries its elements' errors in proportion.", "The states at the Fermi level are averaged over about 0.1 eV.", "The formation energy is relative to fcc Sr (ferromagnetic in r²SCAN, unlike the real metal; the moments lower that metal by about 8 meV per Sr atom), fcc Au and black As (not its usual form).", "Our list of phases has no other structure of this formula, so none was compared.", "The relaxed crystal is itself among the listed phases, one from the Materials Project."], "values": {"formation_energy_eV_per_atom": -1.062, "energy_above_hull_meV_per_atom": 0, "cohesive_energy_eV_per_atom": 3.76, "band_gap_eV": 0.0, "states_at_fermi_level_per_eV_per_atom": 0.03, "unenhanced_sommerfeld_coefficient_mJ_per_K2_per_mol_of_atoms": 0.08, "density_g_per_cm3": 8.03, "volume_Å3_per_atom": 24.78, "magnetic_order": "none", "formation_energy_with_spin_orbit_eV_per_atom": -1.068, "band_gap_with_spin_orbit_eV": 0.0, "states_at_fermi_level_with_spin_orbit_per_eV_per_atom": 0.03, "dimensions_of_bonding": 3, "is_polar": false, "nearest_neighbours_Å": {"Au–As": 2.59, "Sr–Au": 3.35}, "neighbours": {"Sr": "6 Au at 3.35 Å and 6 As at 3.35 Å [SrAs₆ octahedron, angles 84 to 96°]", "Au": "3 As at 2.59 Å and 6 Sr at 3.35 Å [AuAs₃ trigonal plane]", "As": "3 Au at 2.59 Å and 6 Sr at 3.35 Å"}, "lowest_mixture_of_other_formulas": [{"formula": "Sr3Au4As2", "space_group": "C2/m", "share_of_atoms": 0.75, "formation_energy_eV_per_atom": -0.95, "structure_is_from": "Alexandria"}, {"formula": "SrAs3", "space_group": "C2/m", "share_of_atoms": 0.133, "formation_energy_eV_per_atom": -0.731, "structure_is_from": "the Materials Project"}, {"formula": "Sr3As4", "space_group": "Fdd2", "share_of_atoms": 0.117, "formation_energy_eV_per_atom": -1.151, "structure_is_from": "the Materials Project"}], "energy_above_that_mixture_meV_per_atom": -118}, "structure": {"cell": {"a": 4.487, "c": 8.526}, "sites": [["Sr", "2a", 0, 0, 0], ["Au", "2c", "1/3", "2/3", 0.25], ["As", "2d", "1/3", "2/3", 0.75]], "relaxed_in": "r²SCAN", "before_relaxation": {"source": "a calculated one from the Materials Project", "space_group": "P6_3/mmc", "cell": {"a": 4.488, "c": 8.533}, "sites": [["Sr", "2a", 0, 0, 0], ["Au", "2c", "1/3", "2/3", 0.25], ["As", "2d", "1/3", "2/3", 0.75]]}}, "notes_on_the_results": {"notes": ["Through its 6 As, Sr shares faces with 2 Sr, edges with 6 Sr and 6 Au, and corners with 12 Sr (Sr–As–Sr 135°) and 6 Au. Through its 3 As, Au shares edges with 6 Sr, and corners with 6 Sr and 6 Au (Au–As–Au 120°).", "No lower state came from starting with parallel spins.", "It has no gap, as the valence and conduction bands overlap, by at least 0.28 eV.", "With spin–orbit coupling it has no gap, as the valence and conduction bands overlap by at least 0.21 eV. Without it there is none, as they overlap by at least 0.28 eV. The two overlaps come from different k-points, so a change in them needn't all be the coupling's."]}, "run_times": {"relaxation_and_ground_state": ["The learned potential PET-MAD, first guess at the structure, which DFT may not use (6 atoms): 10 s on 4 vCPUs (Intel Xeon).", "r²SCAN single point, 6 runs (6 atoms): from 8 s (75 k-points, spin-polarised) to 13 s (600 k-points) on 4 vCPUs (AMD EPYC), summing to 60 s.", "r²SCAN relaxation, 2 runs (6 atoms): 9 s (405 k-points, 3 steps) and 12 s (196 k-points, 4 steps) on 4 vCPUs (AMD EPYC).", "r²SCAN single point with band energies, 3 runs (6 atoms, 405 k-points): from 10 s (bands at 35 k-points) to 22 s (bands at 147 k-points) on 4 vCPUs (AMD EPYC), summing to 44 s.", "r²SCAN single point with band energies (6 atoms, 405 k-points, bands at 413 k-points): 12 s on 16 vCPUs (AMD EPYC).", "r²SCAN single point with density of states (6 atoms, 196 k-points, 1,568-point k-mesh for the density of states): 17 s on 4 vCPUs (AMD EPYC).", "r²SCAN+SOC single point with density of states (6 atoms, 196 k-points, 1,568-point k-mesh for the density of states): 47 s on 16 vCPUs (AMD EPYC).", "r²SCAN+SOC single point with band energies (6 atoms, 196 k-points, bands at 11 k-points): 17 s on 4 vCPUs (AMD EPYC).", "Together these used 27 vCPU-minutes."]}}